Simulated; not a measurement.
{"material": "amorphous Hf₀.₆Ga₀.₄O₁.₈ on monolayer WS₂", "family": "amorphous insulators on monolayer channels", "design": {"channel": "WS2", "host": "Hf", "guest": "Ga", "share": 0.4, "nitrogen": 0}, "what": "one cell of amorphous Hf₀.₆Ga₀.₄O₁.₈", "formula": "Ga16Hf24O72", "method": "Quenched from the melt with the learned potential PET-MAD, which also gave the vibrations, and relaxed with its cell in r²SCAN (our DFT code). The gap with vibrations is from one snapshot, so its difference from the gap at rest is noisy. A gap is at Γ. It passes over one filled level for every 20 anions, and up to as many empty ones that are spread over fewer than ten atoms. The optical permittivity is from r²SCAN in VASP.", "check_against_measurements": {"summary": "This method failed its check, against 20 barriers for holes by photoemission on MoS₂ and WS₂ of one or more layers. A change of insulator was 1.31 eV off (root mean square), where 0.5 was allowed and predicting no change gives 1.28. The values were 1.0 eV off, and the worst, one each of TiO₂ and ZnO, 2.5 eV. Three changes of channel on silica were 0.95 eV off, against 0.57. Six conduction edges by internal photoemission were from 0.4 eV too low to 1.4 eV too high. These figures are from before hydrogen was tethered to the anions in the melt. The channel's gap, which the barrier for electrons subtracts, is unchecked, as are the density, the permittivity and the bonds.", "properties": {}}, "caveats": ["By our own rule, a cell is partly crystallised if its cations' strongest Bragg peak is over half a perfect crystal's. Glassy ones have 0.15 to 0.4 of it, and some lie between.", "The hybrid's gaps of these glasses can miss those of real films by about 2 eV either way. Silica's is 9.9 eV against a measured 8.9 (Afanas'ev and Stesmans, 2000)."], "quench_ps": 14.4, "partly_crystallised": false, "density_g_cm3": 7.236, "optical_permittivity_zz": 3.731, "gap_ev": {"r2scan": 4.027, "hse06": 5.131, "dielectric_dependent_pbe0": 6.051, "dielectric_dependent_pbe0_with_vibrations": 5.656}, "cations": {"Ga": {"anions_around": 4.375, "median_bond_angstrom": 1.873}, "Hf": {"anions_around": 6.083, "median_bond_angstrom": 2.104}}, "largest_force_left_ev_angstrom": 0.043, "structure_from_learned_potential": {"lattice_angstrom": [[11.454, 0.0, 0.0], [0.0, 11.454, 0.0], [0.0, 0.0, 11.454]], "sites_fractional": [["O", 0.7062, 0.088, 0.6202], ["Ga", 0.2281, 0.7782, 0.473], ["Ga", 0.7403, 0.5061, 0.9207], ["Ga", 0.9953, 0.5267, 0.8357], ["Hf", 0.8528, 0.9848, 0.9517], ["O", 0.5815, 0.4746, 0.9347], ["O", 0.895, 0.0052, 0.5702], ["O", 0.1069, 0.8656, 0.4077], ["Hf", 0.5174, 0.5632, 0.7821], ["O", 0.8007, 0.4311, 0.2694], ["O", 0.9394, 0.8399, 0.7012], ["Hf", 0.4799, 0.9449, 0.41], ["Ga", 0.3055, 0.1515, 0.0477], ["O", 0.3109, 0.2087, 0.6027], ["O", 0.4494, 0.2258, 0.1003], ["O", 0.7538, 0.3191, 0.5923], ["O", 0.1231, 0.0763, 0.484], ["O", 0.0911, 0.4933, 0.2405], ["O", 0.5245, 0.223, 0.7378], ["Ga", 0.2372, 0.6267, 0.6917], ["Hf", 0.96, 0.7103, 0.582], ["Hf", 0.0362, 0.2319, 0.7916], ["Ga", 0.9065, 0.7274, 0.0021], ["Ga", 0.8434, 0.1644, 0.5669], ["O", 0.5274, 0.11, 0.4755], ["O", 0.3841, 0.6883, 0.7245], ["Hf", 0.7558, 0.9118, 0.6425], ["O", 0.115, 0.8753, 0.1876], ["O", 0.7362, 0.8978, 0.8131], ["Ga", 0.3636, 0.6315, 0.2867], ["O", 0.5598, 0.592, 0.5986], ["Hf", 0.6014, 0.2263, 0.5912], ["O", 0.0574, 0.4935, 0.9942], ["O", 0.1517, 0.5653, 0.8112], ["O", 0.9588, 0.2947, 0.1992], ["O", 0.1443, 0.7342, 0.6086], ["Hf", 0.6274, 0.7048, 0.4739], ["O", 0.6081, 0.8327, 0.3491], ["Hf", 0.1451, 0.5161, 0.3963], ["O", 0.709, 0.634, 0.3364], ["Hf", 0.4275, 0.4957, 0.5142], ["O", 0.2261, 0.2925, 0.079], ["Hf", 0.043, 0.2134, 0.4216], ["Hf", 0.2219, 0.4491, 0.9566], ["O", 0.9971, 0.8562, 0.9586], ["O", 0.866, 0.2022, 0.4058], ["O", 0.4222, 0.4357, 0.6935], ["O", 0.9252, 0.0589, 0.0848], ["Hf", 0.345, 0.9779, 0.8649], ["Hf", 0.9492, 0.4669, 0.1382], ["O", 0.5756, 0.8459, 0.1144], ["O", 0.3744, 0.5252, 0.8976], ["O", 0.38, 0.8146, 0.5106], ["O", 0.5483, 0.6972, 0.9113], ["O", 0.0945, 0.129, 0.2693], ["Hf", 0.3614, 0.2793, 0.7512], ["O", 0.8595, 0.832, 0.2769], ["O", 0.4914, 0.3339, 0.4867], ["O", 0.9425, 0.6563, 0.1437], ["O", 0.8719, 0.6199, 0.8899], ["O", 0.3191, 0.4942, 0.101], ["O", 0.5089, 0.0151, 0.246], ["O", 0.1063, 0.363, 0.4584], ["O", 0.2929, 0.0353, 0.1633], ["O", 0.6893, 0.0358, 0.9963], ["O", 0.4913, 0.9008, 0.8038], ["O", 0.7868, 0.756, 0.5488], ["Ga", 0.3888, 0.1987, 0.4499], ["Hf", 0.6063, 0.8675, 0.9381], ["Hf", 0.3659, 0.3554, 0.2026], ["O", 0.9343, 0.3844, 0.782], ["O", 0.2789, 0.8635, 0.985], ["O", 0.2623, 0.542, 0.5533], ["O", 0.4036, 0.7015, 0.1496], ["O", 0.6903, 0.1979, 0.2079], ["O", 0.1562, 0.0682, 0.9911], ["Ga", 0.4349, 0.8329, 0.6634], ["Hf", 0.1985, 0.9964, 0.3188], ["Hf", 0.4826, 0.5719, 0.0458], ["Hf", 0.0116, 0.7629, 0.2811], ["O", 0.3157, 0.9516, 0.6895], ["O", 0.3149, 0.2415, 0.3205], ["O", 0.6566, 0.6212, 0.1164], ["O", 0.4667, 0.9927, 0.0014], ["O", 0.9291, 0.5625, 0.6555], ["O", 0.1986, 0.3265, 0.8204], ["O", 0.3451, 0.8726, 0.3056], ["O", 0.0072, 0.6447, 0.4215], ["O", 0.0065, 0.2609, 0.9557], ["O", 0.5208, 0.4551, 0.1938], ["Ga", 0.6692, 0.509, 0.2339], ["Ga", 0.2352, 0.0606, 0.5989], ["Ga", 0.8218, 0.4379, 0.6767], ["Hf", 0.3996, 0.8863, 0.1398], ["O", 0.702, 0.5048, 0.7608], ["O", 0.4811, 0.6226, 0.3972], ["O", 0.3249, 0.0371, 0.4487], ["O", 0.2216, 0.6785, 0.3449], ["O", 0.346, 0.1523, 0.8827], ["O", 0.7777, 0.8222, 0.0311], ["Ga", 0.1296, 0.9133, 0.0332], ["Ga", 0.9976, 0.9897, 0.6957], ["O", 0.5841, 0.8634, 0.577], ["O", 0.8171, 0.4349, 0.033], ["Ga", 0.8122, 0.2705, 0.2682], ["Hf", 0.5805, 0.1081, 0.1203], ["Hf", 0.7081, 0.7706, 0.2079], ["Hf", 0.047, 0.1768, 0.0964], ["O", 0.9837, 0.2243, 0.6136], ["O", 0.3254, 0.4749, 0.3428], ["O", 0.1309, 0.0733, 0.7286], ["O", 0.9226, 0.0786, 0.8164]]}, "structure_after_r2scan": {"lattice_angstrom": [[11.4, -0.356, -0.06], [-0.356, 11.529, 0.049], [-0.06, 0.049, 11.45]], "sites_fractional": [["O", 0.7058, 0.0917, 0.6294], ["Ga", 0.2318, 0.781, 0.4759], ["Ga", 0.7363, 0.4973, 0.9186], ["Ga", 0.9938, 0.5307, 0.8378], ["Hf", 0.8544, 0.991, 0.9506], ["O", 0.5759, 0.4775, 0.9367], ["O", 0.892, 0.0144, 0.5652], ["O", 0.11, 0.8564, 0.4069], ["Hf", 0.5163, 0.5642, 0.7826], ["O", 0.8021, 0.4365, 0.2691], ["O", 0.9486, 0.851, 0.6963], ["Hf", 0.4861, 0.9471, 0.4047], ["Ga", 0.2991, 0.148, 0.0481], ["O", 0.3204, 0.2046, 0.6008], ["O", 0.4474, 0.2254, 0.0993], ["O", 0.7591, 0.3218, 0.5866], ["O", 0.1248, 0.0681, 0.4855], ["O", 0.0692, 0.5449, 0.2476], ["O", 0.5281, 0.2294, 0.7432], ["Ga", 0.2378, 0.624, 0.6904], ["Hf", 0.9616, 0.7171, 0.5851], ["Hf", 0.0382, 0.2374, 0.7898], ["Ga", 0.8946, 0.7335, 0.9956], ["Ga", 0.8406, 0.1708, 0.5659], ["O", 0.5335, 0.1125, 0.4736], ["O", 0.3886, 0.6866, 0.7203], ["Hf", 0.7589, 0.9139, 0.6447], ["O", 0.1185, 0.8598, 0.1871], ["O", 0.7399, 0.8962, 0.8146], ["Ga", 0.3605, 0.6275, 0.2886], ["O", 0.5586, 0.5903, 0.6005], ["Hf", 0.6038, 0.2264, 0.5961], ["O", 0.0588, 0.4946, 0.9959], ["O", 0.1534, 0.5621, 0.8121], ["O", 0.965, 0.3046, 0.2006], ["O", 0.1503, 0.733, 0.6127], ["Hf", 0.6267, 0.7073, 0.4765], ["O", 0.613, 0.8361, 0.3512], ["Hf", 0.1389, 0.5165, 0.4038], ["O", 0.7032, 0.6347, 0.3411], ["Hf", 0.4226, 0.4906, 0.5168], ["O", 0.224, 0.2871, 0.0822], ["Hf", 0.0408, 0.1972, 0.4187], ["Hf", 0.2202, 0.448, 0.9538], ["O", 0.9905, 0.8643, 0.9572], ["O", 0.8622, 0.1984, 0.4023], ["O", 0.4166, 0.4341, 0.6963], ["O", 0.9155, 0.0653, 0.0898], ["Hf", 0.3483, 0.9746, 0.8632], ["Hf", 0.9447, 0.473, 0.1324], ["O", 0.5736, 0.8433, 0.1149], ["O", 0.3729, 0.5296, 0.8974], ["O", 0.3866, 0.8182, 0.5098], ["O", 0.549, 0.6983, 0.9111], ["O", 0.0904, 0.1183, 0.2684], ["Hf", 0.3634, 0.2733, 0.7527], ["O", 0.8714, 0.8116, 0.2795], ["O", 0.4947, 0.3363, 0.4909], ["O", 0.9268, 0.6547, 0.1303], ["O", 0.869, 0.6169, 0.8898], ["O", 0.3186, 0.4893, 0.0998], ["O", 0.5148, 0.0154, 0.2395], ["O", 0.1066, 0.3521, 0.4283], ["O", 0.2935, 0.0285, 0.1615], ["O", 0.691, 0.0387, 0.9917], ["O", 0.4931, 0.9032, 0.8033], ["O", 0.7875, 0.7575, 0.5547], ["Ga", 0.3956, 0.1953, 0.4479], ["Hf", 0.6064, 0.8703, 0.9403], ["Hf", 0.365, 0.3517, 0.2019], ["O", 0.9357, 0.3844, 0.7807], ["O", 0.2712, 0.865, 0.9816], ["O", 0.2553, 0.5327, 0.5564], ["O", 0.398, 0.6987, 0.1505], ["O", 0.6926, 0.2058, 0.1997], ["O", 0.1452, 0.0704, 0.0025], ["Ga", 0.4383, 0.8355, 0.663], ["Hf", 0.1982, 0.9911, 0.3163], ["Hf", 0.4829, 0.576, 0.0471], ["Hf", 0.0186, 0.7333, 0.2766], ["O", 0.3153, 0.9479, 0.6886], ["O", 0.3181, 0.2344, 0.32], ["O", 0.657, 0.6242, 0.1198], ["O", 0.4688, 0.9897, 0.0], ["O", 0.9302, 0.5709, 0.6662], ["O", 0.2053, 0.3245, 0.8208], ["O", 0.3477, 0.8719, 0.3049], ["O", 0.0069, 0.6382, 0.4366], ["O", 0.0103, 0.2632, 0.9539], ["O", 0.5193, 0.4553, 0.1967], ["Ga", 0.6705, 0.511, 0.2369], ["Ga", 0.2398, 0.0559, 0.5979], ["Ga", 0.8225, 0.4399, 0.6785], ["Hf", 0.3986, 0.883, 0.1392], ["O", 0.6981, 0.4931, 0.7593], ["O", 0.4759, 0.6213, 0.4021], ["O", 0.3281, 0.0327, 0.4464], ["O", 0.2265, 0.6757, 0.3551], ["O", 0.3442, 0.1463, 0.8847], ["O", 0.7744, 0.828, 0.0323], ["Ga", 0.1269, 0.9134, 0.0366], ["Ga", 0.0012, 0.0033, 0.6878], ["O", 0.5907, 0.8638, 0.5802], ["O", 0.8103, 0.4262, 0.0308], ["Ga", 0.815, 0.2775, 0.2695], ["Hf", 0.5805, 0.1139, 0.1112], ["Hf", 0.7105, 0.7734, 0.2114], ["Hf", 0.044, 0.183, 0.0997], ["O", 0.9886, 0.2267, 0.6101], ["O", 0.3142, 0.4708, 0.34], ["O", 0.1389, 0.0837, 0.7277], ["O", 0.9253, 0.083, 0.811]]}, "run_times": ["r²SCAN and HSE06 on the channel in our DFT code, 2 runs (3 to 12 atoms): 22 to 28 s each on 16 vCPUs (AMD EPYC, Intel Xeon).", "melt, quench and vibrations of the glass with PET-MAD, 6 runs (112 atoms): 1,640 to 2,486 s each on 4 vCPUs (AMD EPYC).", "r²SCAN relaxation of the glass in our DFT code, 6 runs (112 atoms): 163 to 326 s each on 16 vCPUs (AMD EPYC, Intel Xeon).", "levels of the glass in our DFT code, once with HSE06 and twice with dielectric-dependent PBE0, 6 runs (112 atoms): 487 to 642 s each on 16 vCPUs (AMD EPYC).", "melt and quench of the film with PET-MAD, 16 runs (124 atoms): 1,944 to 6,190 s each on 4 vCPUs (AMD EPYC).", "relaxation of the sheet on the film with PET-MAD and D3, 16 runs (160 atoms): 396 to 737 s each on 4 vCPUs (AMD EPYC, Intel Xeon).", "r²SCAN+rVV10 relaxation of the stack in our DFT code, 16 runs (160 atoms): 82 to 145 s each on 16 vCPUs (AMD EPYC, Intel Xeon)."]}